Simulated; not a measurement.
{"formula": "Gd2Sn2O7", "space_group": "Fd-3m", "property": "a calculation that gave no result", "of": {"calculation": "a core-hole calculation", "settings": {"element": "Gd", "functional": "hse06"}}, "method": {"name": "a core-hole calculation in HSE06, for the crystal as relaxed in r²SCAN", "program": "dft"}, "notes": ["The remaining notes are on the crystal's structure and ground state.", "The gap in r²SCAN is typically 20 to 30% too narrow, by our tests.", "r²SCAN can choose the wrong magnetic order, or give one to a crystal that really has none."], "structure": {"origin_choice": 2, "cell": {"a": 10.478}, "sites": [["Gd", "16c", 0, 0, 0], ["Sn", "16d", 0.5, 0.5, 0.5], ["O", "8a", 0.125, 0.125, 0.125], ["O", "48f", 0.4144, 0.125, 0.125]], "relaxed_in": "r²SCAN", "starting_structure": "a calculated one from the Materials Project"}, "ground_state": {"method": "r²SCAN", "program": "dft", "energy_above_hull_meV_per_atom": 0, "magnetic_order": "antiferromagnetic"}, "notes_on_the_results": {"notes": ["The electrons did not reach self-consistency."]}, "run_times": {"this_calculation": ["HSE06 single point (22 atoms, 16 k-points, spin-polarised): 46 s on 16 vCPUs (AMD EPYC).", "PBEsol DFPT permittivity and Born charges with their ground state (22 atoms, 3×3×3 k-mesh, 4×4×4 k-mesh for the field's response in a reduced basis, spin-polarised): 2.4 min on 16 vCPUs (AMD EPYC).", "pydefect, image-charge correction: 2 s on 4 vCPUs (Intel Xeon).", "HSE06 ΔSCF core-level binding energy from a ground state and a core-hole run, with its SCF unconverged (88 atoms, 4 k-points, spin-polarised): 22 min on 32 vCPUs (AMD EPYC).", "Together these used 12 vCPU-hours."]}}